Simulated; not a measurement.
{"formula": "NaTlAg2Te2", "space_group": "P-3m1", "property": "electric field gradients and quadrupole couplings", "method": {"name": "r²SCAN+rVV10", "program": "dft", "known_error": "In our tests on 74 crystals, 83 quadrupole couplings of various elements lay typically 10% from the measured ones, and within 25% four times in five, though small ones can be far off."}, "notes": ["The gradients are for atoms at rest. Vzz is the tensor's principal value of largest size. A coupling is the size of eQVzz/h, for the isotope's tabulated quadrupole moment Q (Stone, IAEA, INDC(NDS)-0833, 2021).", "Spin–orbit coupling is left out, which can move the gradients at and beside Tl and Te. In our tests it moved some heavy elements' by next to nothing, and Bi's in Bi₂Se₃ by over half.", "We haven't compared a gradient at Tl with measurement, so the known error doesn't cover it.", "The remaining notes are on the crystal's structure and ground state.", "The ground state's two gaps alone don't show whether spin–orbit coupling has inverted the bands.", "r²SCAN+rVV10 puts Cu's and Ag's filled d levels too high, so such a compound's gap is typically 0.6 to 1.1 eV too narrow, and can close.", "With spin–orbit coupling a gap in r²SCAN+rVV10 is usually too narrow, unless the bands are inverted, so it needn't be nearer the real one than the gap without."], "values": {"sites": {"Na": {"Vzz_1e21_V_per_m2": 0.2, "asymmetry": 0.0, "Vzz_axis": "along c", "isotope": "23Na", "quadrupole_coupling_size_MHz": 0.512, "highest_NQR_line_MHz": 0.256}, "Tl": {"Vzz_1e21_V_per_m2": 0.88, "asymmetry": 0.0}, "Ag": {"Vzz_1e21_V_per_m2": 13.0, "asymmetry": 0.0}, "Te": {"Vzz_1e21_V_per_m2": -19.9, "asymmetry": 0.0}}}, "structure": {"cell": {"a": 4.767, "c": 8.337}, "sites": [["Na", "1a", 0, 0, 0], ["Tl", "1b", 0, 0, 0.5], ["Ag", "2d", "1/3", "2/3", 0.2318], ["Te", "2d", "1/3", "2/3", 0.7703]], "relaxed_in": "r²SCAN+rVV10", "starting_structure": "a calculated one from the Alexandria database"}, "ground_state": {"method": "r²SCAN+rVV10", "program": "dft", "energy_above_hull_meV_per_atom": 32, "magnetic_order": "none"}, "run_times": {"this_property": ["r²SCAN+rVV10 single point with electric field gradients (6 atoms, 288 k-points): 15 s on 4 vCPUs (Intel Xeon)."]}}